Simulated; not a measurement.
{"property": "capture of carriers at a defect's level", "host": "hafnon, HfSiO₄", "formula": "HfSiO4", "space_group": "I4_1/amd", "defect": "N on a site of O", "symbol": "N_O", "level": "(0/-1)", "series": ["Capture at the levels of N_O in hafnon, HfSiO₄", "Capture at the (0/-1) level of N_O in hafnon, HfSiO₄, alone and with a neighbouring defect", "Capture at the (0/-1) level of defects on a site of O in hafnon, HfSiO₄", "Capture at the (0/-1) level of N on an anion's site, in several hosts"], "method": "Every value is calculated by DFT, and not measured, in our plane-wave PAW DFT code. Each is under its method's name: the screened hybrid HSE06; DD-r²SCAN, which is r²SCAN with a share of 1/ε∞ = 0.269 of unscreened exact exchange; the middle-range hybrid HISS; or plain r²SCAN, whose gap is too narrow. The cell has 180 sites, on r²SCAN's lattice, with one mean-value k-point and smooth cutoffs centred on 510 eV (HSE06 and HISS) and 540 eV (DD-r²SCAN and r²SCAN). Each charge's start came from a search of many sites, shapes and spins in r²SCAN and HSE06, on an earlier build. HSE06 relaxed those starts. To find two states that a downhill path joins, one charge's structure is then given the other charge and relaxed. Each method relaxed both states at those spins, and followed each along the line through the minima, with closed shells kept unpolarised. Lower electronic states were searched for at both minima's structures, and not at the other points. The points take a looser SCF tolerance than the default, which moved a test's energy by under 0.2 meV. Where the carrier leaves its orbital on the defect, the difference of the two curves is extended as a straight line. Levels have Kumagai and Oba's correction (Phys. Rev. B 89, 195205), and count from that method's own band edges. The ions beyond the cell are added, as a second vibration that a point charge displaces, to the relaxation energies, Huang–Rhys factors, light, barriers and cross-sections. Cross-sections follow Alkauskas, Yan and Van de Walle (Phys. Rev. B 90, 075202), on each method's anharmonic curves. All take HSE06's electron–phonon coupling with the bands within 26 meV of the edge, uncorrected for the cell's charge, and a point charge's Sommerfeld factor at HSE06's harmonic mean mass. That analysis is by our own code. There is no spin–orbit coupling, dispersion term, vibrational entropy or narrowing of the gap by vibrations.", "lab_check": {"result": "This kind missed most of the marks that were set before it was compared with measurements. Only its levels passed. The figures are HSE06's, mostly for Si, Ge and GaN, and no gate oxide or silicon nitride was checked.", "levels": "Passed in HSE06 and DD-r²SCAN, and missed in the other two. 55 of 57 were found, and missed by 0.13 eV on average (10% of the gap), and by up to 0.67. DD-r²SCAN's missed by 0.13, HISS's by 0.18 and r²SCAN's by 0.28. Differences within a host missed by 0.14 eV, which is 90% of their mean size, though those over 0.2 eV had the right sign in 93% of pairs. The only three in oxides (Ga₂O₃ and ZnO) were all about 0.4 eV too shallow (34 to 71% of their depth). HSE06's gaps of GaN and AlN are 8% too narrow, and the other hybrids' 5 to 16% too wide. Oxides' gaps may be further off.", "relaxation_energies": "Missed. 20 were too large by 0.17 eV on average (53% of the measured mean), as an offset and not a factor, and the other hybrids' were larger still. In GaN about 0.07 eV of that comes from how the measured ones are defined. Changes within a host were good to 28%, and those over 0.1 eV had the right sign in 96% of pairs. Ten phonon energies were 37% too low, largely as they leave out the ions beyond the cell.", "light": "Missed. All 16 energies were too low, by 0.45 eV on average (17%; DD-r²SCAN's missed by 12% and HISS's by 11%) and by up to 1.3 in ZnO, though changes over 0.2 eV within a host all had the right sign. Ten widths in GaN were within 11% on average, but their order was unreliable.", "cross_sections": "Missed badly. 30 of 44 got a value. The 16 that release under three times their relaxation energy were off by a median factor of 10, and by up to 10⁵. The other 14 were off by a median factor of about 6,000, and by up to 10¹⁰ or more, nearly all too low, as were all 7 at attractive centres.", "barriers": "Missed. The cross-sections' own had a value for only 11, which missed by 0.02 eV on average, or as much as their size. Of the 16 classical barriers on the curves, 8 were under 0.1 eV, and the rest were 0.12 to 2.3 eV. So a high barrier or a small cross-section here doesn't show that the real capture is slow."}, "known_error": "A random sample, of 69 levels of 25 defects, was repeated in HSE06 in a cell about twice as large, at one k-point. In gaps over 2 eV the levels moved by 0.3% of the gap on average, the relaxation energies by 1.5% of their mean and the barriers by 5% of theirs. In narrower gaps those were 1.3%, 7% and 27%, the last mostly in a few cases. Cross-sections typically moved under twofold, but at worst by over 10⁵ (in Ge). By the later, fuller set of those repeats, about one in nine distances between the minima, and one in seven Huang–Rhys factors, moved by 10% or more. Searching 26 crossings in all coordinates changed their barriers by about 20% of their mean, and lowered 5 by over 0.1 eV. In a small cell, VASP's HSE06 repeated 172 sums of the two relaxation energies to 0.3% of their mean in the wider gaps, and to 0.5% in the narrower. In one more it ended in another electronic state, and was 55% higher. A barrier that rests on an extended curve is rough. Searching 61 defects again, with three times the random moves, found a lower state at 7 of their 183 stable charges (4%).", "definitions": "Q is the mass-weighted distance along the straight line from the higher charge's minimum (x = 0) to the lower's (x = 1). A charge's relaxation energy is its energy at the other's structure above its own minimum. Its phonon energy is from the cell's curvature along Q about that minimum, and its Huang–Rhys factor counts the phonons in its relaxation. A barrier on the curves is the least classical energy at which the two states meet, with the carrier at its band's edge. Tunnelling or a crossing off the line can make a real activation energy far lower, and a repulsive centre's field adds to it. Marcus's is (released − λ)²/4λ, for the mean relaxation energy λ, where the two are within twofold. A capture is inverted if it releases more than the final charge's relaxation energy. Light's energies are vertical ones, between the level and that band's edge. They're given where they lie in the gap and both charges keep the carrier on the defect, and don't show that it glows. A width is at half height, for a Gaussian. It takes one vibration along the line for all those in the cell, and so is narrower than they would give wherever soft and stiff ones both take part. A cross-section is for direct capture by many phonons alone, into one final structure, and is the coefficient over √(3kT/m), with the density-of-states mass. It leaves out capture through excited or hydrogen-like states, other vibrations, Auger capture and light, so a real one can be far larger. The carrier is taken to be in its band, though many oxides trap holes by themselves. A host's atom between the sites, with an empty site beside it, has sometimes just swung aside by about 1 Å, with its bonds whole. A small v is a vacancy.", "band_gap_eV": {"HSE06": 7.24, "DD-r²SCAN": 8.59, "HISS": 8.21, "r²SCAN": 5.99}, "level_above_valence_band_eV": {"HSE06": 2.61, "DD-r²SCAN": 3.48, "HISS": 3.36, "r²SCAN": 1.81}, "distance_between_the_minima_u½Å": {"HSE06": 2.64, "DD-r²SCAN": 2.71, "HISS": 2.7, "r²SCAN": 2.54}, "longest_move_of_an_atom_Å": {"HSE06": 0.13, "DD-r²SCAN": 0.14, "HISS": 0.14, "r²SCAN": 0.13}, "part_of_each_relaxation_energy_from_ions_beyond_the_cell_eV": 0.31, "states": [{"charge": 0, "net_spin_μB": 1, "structure_in_HSE06": "One N lies on a 3-fold site of O, with 1 Si at 1.71 Å and 2 Hf at 2.17 to 2.27 Å.", "relaxation_energy_eV": {"HSE06": 1.25, "DD-r²SCAN": 1.33, "HISS": 1.36, "r²SCAN": 1.13}, "phonon_energy_meV": {"HSE06": 33, "DD-r²SCAN": 33, "HISS": 34, "r²SCAN": 33}, "Huang_Rhys_factor": {"HSE06": 32.0, "DD-r²SCAN": 34.0, "HISS": 34.0, "r²SCAN": 29.0}}, {"charge": -1, "net_spin_μB": 0, "structure_in_HSE06": "One N lies on a 3-fold site of O, with 1 Si at 1.64 Å and 2 Hf at 2.02 to 2.13 Å.", "relaxation_energy_eV": {"HSE06": 1.26, "DD-r²SCAN": 1.32, "HISS": 1.35, "r²SCAN": 1.18}, "phonon_energy_meV": {"HSE06": 35, "DD-r²SCAN": 35, "HISS": 36, "r²SCAN": 35}, "Huang_Rhys_factor": {"HSE06": 30.0, "DD-r²SCAN": 32.0, "HISS": 32.0, "r²SCAN": 28.0}}], "electron_capture": {"reaction": "N_O(0) + e⁻ → N_O(-1)", "centre": "neutral", "energy_released_eV": {"HSE06": 4.63, "DD-r²SCAN": 5.11, "HISS": 4.85, "r²SCAN": 4.19}, "barrier_on_the_curves_eV": {"HSE06": "over 2.5", "DD-r²SCAN": "over 2.5", "HISS": "over 2.5"}, "Marcus's_barrier_eV": {"HSE06": 2.28, "DD-r²SCAN": "over 2.5", "HISS": 2.25, "r²SCAN": 1.98}, "emitted_light_eV": {"HSE06": 3.38, "DD-r²SCAN": 3.79, "HISS": 3.5, "r²SCAN": 3.01}, "its_width_at_0_K_eV": {"HSE06": 0.57, "DD-r²SCAN": 0.58, "HISS": 0.59, "r²SCAN": 0.56}, "absorbed_light_that_frees_the_carrier_eV": {"HSE06": 5.89, "DD-r²SCAN": 6.44, "HISS": 6.21, "r²SCAN": 5.32}, "doubts_on_the_cross_section": "In HSE06 the capture releases over three times its relaxation energy, where one vibration gives far too little, and other routes usually take over.", "direct_multiphonon_cross_section_at_300_K_cm²": {"HSE06": "under 1e-24", "DD-r²SCAN": "under 1e-24", "HISS": "under 1e-24", "r²SCAN": "under 1e-24"}, "in_HSE06": {"coupling_eV_per_u½Å": 0.0052, "coupling_taken_at": "N_O(-1)", "Sommerfeld_factor_at_300_K": 1.0}}, "hole_capture": {"reaction": "N_O(-1) + h⁺ → N_O(0)", "centre": "attractive", "energy_released_eV": {"HSE06": 2.61, "DD-r²SCAN": 3.48, "HISS": 3.36, "r²SCAN": 1.81}, "barrier_rests_on_an_extended_curve_in": "HSE06, DD-r²SCAN and r²SCAN", "Marcus's_barrier_eV": {"HSE06": 0.37, "DD-r²SCAN": 0.87, "HISS": 0.74, "r²SCAN": 0.09}, "emitted_light_eV": {"HSE06": 1.36, "DD-r²SCAN": 2.14, "HISS": 2.0, "r²SCAN": 0.67}, "its_width_at_0_K_eV": {"HSE06": 0.58, "DD-r²SCAN": 0.6, "HISS": 0.61}, "absorbed_light_that_frees_the_carrier_eV": {"HSE06": 3.87, "DD-r²SCAN": 4.8, "HISS": 4.71, "r²SCAN": 2.99}, "doubts_on_the_cross_section": "An attractive centre often captures much faster through its hydrogen-like states. A value over 1.2e-14 cm² passes what s-wave scattering allows at 300 K, so it only shows that the capture is very fast.", "direct_multiphonon_cross_section_at_300_K_cm²": {"HSE06": 4.3e-17, "DD-r²SCAN": 2.2e-21, "HISS": 3e-20, "r²SCAN": 2e-14}, "its_range_among_the_hybrids_in_decades": 4.3, "in_HSE06": {"coupling_eV_per_u½Å": 0.02, "coupling_taken_at": "N_O(0)", "Sommerfeld_factor_at_300_K": 21.0, "coefficient_at_300_K_cm³_per_s": 2.6e-10, "cross_section_cm²": {"150 K": 1.9e-17, "450 K": 1.2e-16}, "its_activation_energy_near_300_K_eV": 0.06}}, "agreement_between_methods": {"the_level_lies": {"in the gap's lower half": "HSE06, DD-r²SCAN, HISS and r²SCAN"}, "the_lower_barrier_on_the_curves_is": {"the hole's": "HSE06, DD-r²SCAN, HISS and r²SCAN"}, "the_electron's_capture_is": {"inverted": "HSE06, DD-r²SCAN, HISS and r²SCAN"}, "the_hole's_capture_is": {"inverted": "HSE06, DD-r²SCAN, HISS and r²SCAN"}, "range_of_λ_among_the_hybrids_as_percent_of_its_mean": 8}, "atoms_in_HSE06": {"orbital_that_takes_the_carrier": "By Löwdin's projections at x = 0.5 and one k-point, which can make like atoms differ, it has 71% on N1 (mostly p) and 5% on Hf1 (mostly d), and 0% on the half of the atoms that is furthest from the defect.", "bonds_and_near_distances_that_change_most_Å_from_0_to_-1": ["Hf1–N1 2.166 → 2.024", "Hf2–N1 2.271 → 2.132", "O4–Hf1 2.105 → 2.211", "Hf1–O3 2.237 → 2.336", "Hf2–O6 2.260 → 2.350", "Hf2–O5 2.259 → 2.349"], "columns": "atom | place at x = 0, in Å from the defect's middle | move to x = 1, in Å | moments at x = 0 and 1, in μB | Bader charges likewise", "nearest_atoms": ["N1 | 0.00 0.00 0.00 | 0.00 0.00 -0.04 | 0.74 0.00 | -1.45 -1.99", "Si1 | 0.00 -1.30 1.11 | 0.00 0.09 -0.04 | 0.06 0.00 | 3.27 3.26", "Hf2 | 0.00 -1.22 -1.92 | 0.00 0.06 0.09 | 0.01 0.00 | 2.82 2.79", "O1 | 0.00 -2.49 0.02 | 0.00 0.00 0.03 | 0.01 0.00 | -1.54 -1.53", "O2 | 0.00 0.87 -2.35 | 0.00 0.00 -0.04 | 0.01 0.00 | -1.54 -1.55", "O3 | 0.00 3.30 -2.34 | 0.00 0.00 -0.02 | 0.00 0.00 | -1.54 -1.55", "O4 | 0.00 4.18 0.00 | 0.00 -0.02 0.00 | 0.00 0.00 | -1.54 -1.55", "O5 | 1.21 -1.22 -3.82 | 0.01 0.01 -0.01 | 0.00 0.00 | -1.54 -1.55", "O6 | -1.22 -1.22 -3.82 | -0.01 0.01 -0.01 | 0.00 0.00 | -1.54 -1.55"]}, "curves_in_HSE06": {"columns": "x | Q in u½Å | the cell's energy in eV above its own minimum, of N_O(0) | of N_O(-1). Brackets mark a point that the curve leaves out, as one charge's electrons are changing their state there or before it, and a dash one that wasn't obtained.", "points": ["-1.74 | -4.59 | 2.597 | 6.384", "-1.27 | -3.34 | 1.395 | 4.493", "-0.82 | -2.17 | 0.595 | 2.982", "-0.39 | -1.03 | 0.136 | 1.787", "0.00 | 0.00 | 0.000 | 0.951", "0.25 | 0.66 | 0.057 | 0.545", "0.50 | 1.32 | 0.232 | 0.247", "0.75 | 1.98 | 0.528 | 0.063", "1.00 | 2.64 | 0.947 | 0.000", "1.37 | 3.63 | 1.806 | 0.149", "1.75 | 4.61 | (2.892) | 0.613", "2.11 | 5.58 | (3.862) | 1.415", "2.49 | 6.57 | – | 2.618"]}, "host_crystal": {"primitive_cell_Å": ["3.2906 3.2906 2.9854", "-3.2906 -3.2906 2.9854", "3.2906 -3.2906 -2.9854"], "supercell_matrix": [[3, 1, 1], [-1, 0, 2], [-2, -3, -2]], "nearest_image_Å": 13.7, "means_over_directions_in_r²SCAN": {"optical_permittivity": 3.72, "static_permittivity": 11.6, "mean_longitudinal_optical_phonon_meV": 95}, "masses_of_one_band_and_valley_in_HSE06": {"electron": {"density_of_states": 6.1, "harmonic_mean": 2.6}, "hole": {"density_of_states": 3.6, "harmonic_mean": 2.3}}}, "run_times": ["HSE06 relaxation and search for lower electronic states in our DFT code, 3 runs (180 atoms): 28 to 35 s each on one H100.", "HSE06 in our DFT code: both charges' relaxations, the points of both curves, and the searches for lower electronic states (180 atoms): 323 s on one H100.", "HSE06 relaxation of the perfect supercell, and band edges in the primitive cell, in our DFT code (180 atoms): 23 s on one H200.", "HSE06 electron–phonon couplings with the band edges in our DFT code (180 atoms): 269 s on one H100.", "DD-r²SCAN in our DFT code: both charges' relaxations, the points of both curves, and the searches for lower electronic states (180 atoms): 309 s on one H100.", "DD-r²SCAN relaxation of the perfect supercell, and band edges in the primitive cell, in our DFT code (180 atoms): 21 s on one H200.", "HISS in our DFT code: both charges' relaxations, the points of both curves, and the searches for lower electronic states (180 atoms): 283 s on one H100.", "HISS relaxation of the perfect supercell, and band edges in the primitive cell, in our DFT code (180 atoms): 57 s on one H200.", "r²SCAN in our DFT code: both charges' relaxations, the points of both curves, and the searches for lower electronic states (180 atoms): 1,114 s on 32 vCPUs (AMD EPYC 9755).", "r²SCAN relaxation of the perfect supercell, and band edges in the primitive cell, in our DFT code (180 atoms): 29 s on 32 vCPUs (AMD EPYC)."]}